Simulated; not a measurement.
{"formula": "AgRhPuO6", "space_group": "C2/c", "property": "electric field gradients and quadrupole couplings", "method": {"name": "r²SCAN", "program": "dft", "known_error": "In our tests on 74 crystals, none a known magnet or with a U, 83 quadrupole couplings lay typically 10% from the measured ones, but small ones can be far off, and in four salts with nearly degenerate d orbitals Fe's Mössbauer splittings were mostly 1.6 to 3 times too large."}, "notes": ["The gradients are for atoms at rest. Vzz is the tensor's principal value of largest size. A coupling is the size of eQVzz/h, for the isotope's tabulated quadrupole moment Q (Stone, IAEA, INDC(NDS)-0833, 2021). A site's number counts its element's sites in the structure's order.", "Spin–orbit coupling is left out, which can move the gradients at and beside Pu. In our tests it moved some heavy elements' by next to nothing, and Bi's in Bi₂Se₃ by over half.", "The gradients are those of the magnetic state, whose order, uneven filling of the orbitals or slight distortion can give a site a gradient or an asymmetry that the structure's symmetry forbids. Where it makes a site's atoms differ, the largest is given. An NQR line leaves out the hyperfine field of that order, which would split it.", "The remaining notes are on the crystal's structure and ground state.", "A partly filled 5f shell has several states in r²SCAN, and a calculation can end in one that is up to 0.1 eV per atom above the lowest, with another gap and another ranking of the magnetic orders. An order of the 5f electrons can distort a crystal far more here than it really does: in our tests it strained a cubic one by 3.5%.", "r²SCAN puts the filled 5f levels of plutonium too high and the empty ones too low, which can close a gap, and then makes its magnetic order unreliable.", "Without a U, r²SCAN can turn an insulating oxide or halide with moments into a metal.", "r²SCAN can give a metal moments that are too large, or that the real one lacks, and can choose the wrong order."], "caution": "Some of these results are doubtful; see the notes after them.", "structure": {"cell": {"a": 5.153, "b": 9.19, "c": 9.789, "beta": 91.19}, "sites": [["Ag", "4a", 0, 0, 0], ["Rh", "4e", 0, 0.3596, 0.25], ["Pu", "4e", 0, 0.6882, 0.25], ["O", "8f", 0.1559, 0.4827, 0.862], ["O", "8f", 0.1852, 0.2012, 0.3579], ["O", "8f", 0.1861, 0.1557, 0.8656]], "relaxed_in": "r²SCAN", "starting_structure": "a calculated one from the Alexandria database"}, "values": {"sites": {"Ag": {"Vzz_1e21_V_per_m2": -4.22, "asymmetry": 0.57}, "Rh": {"Vzz_1e21_V_per_m2": -6.33, "asymmetry": 0.57}, "Pu": {"Vzz_1e21_V_per_m2": null}, "O1": {"Vzz_1e21_V_per_m2": -8.59, "asymmetry": 0.53, "Vzz_axis": "at 87° to its shortest bond (to Rh)", "isotope": "17O", "quadrupole_coupling_size_MHz": 5.31, "highest_NQR_line_MHz": 1.52}, "O2": {"Vzz_1e21_V_per_m2": -6.03, "asymmetry": 0.83, "Vzz_axis": "at 88° to its shortest bond (to Pu)", "isotope": "17O", "quadrupole_coupling_size_MHz": 3.73, "highest_NQR_line_MHz": 1.02}, "O3": {"Vzz_1e21_V_per_m2": -7.79, "asymmetry": 0.65, "Vzz_axis": "at 83° to its shortest bond (to Rh)", "isotope": "17O", "quadrupole_coupling_size_MHz": 4.82, "highest_NQR_line_MHz": 1.35}}}, "ground_state": {"method": "r²SCAN", "program": "dft", "energy_above_hull_meV_per_atom": 94, "magnetic_order": "ferromagnetic", "kind_of_order_is_decided_in_this_method": false}, "notes_on_the_results": {"notes": ["In 10²¹ V/m², Vzz comes out as +27.2 (asymmetry 0.73) at Pu. That isn't given as a value, since the f shell may be partly filled, and this calculation can't be relied on for which of its orbitals are filled.", "By Löwdin's projections, O1's p orbital along the axis of Vzz holds 1.69 electrons, and the two across it 1.51 each on average; O2's p orbital along the axis of Vzz holds 1.63 electrons, and the two across it 1.51 each on average; O3's p orbital along the axis of Vzz holds 1.68 electrons, and the two across it 1.52 each on average. These counts move charge from anions to cations, so they compare only between sites with like neighbours, and to about 0.03 electron. In our tests an imbalance of under 0.2 electron followed the gradient poorly.", "At Ag and Rh, a coarser mesh of k-points may change the gradient by up to a quarter, or by 0.04 × 10²¹ V/m² where it is small.", "Where the asymmetry is near 1, Vzz's sign and axis say little.", "The remaining notes are on the crystal's structure and ground state.", "The crystal's relaxation began in space group P-31c with 18 atoms in the primitive cell, and didn't keep that symmetry.", "The ground state's moments on plutonium are the spins alone, without the orbital moments that spin–orbit coupling brings. The real moments on plutonium, and their order, may be quite different, or they may vanish.", "The magnetic order is undecided, since the lowest states are too close to rank with confidence."]}, "run_times": {"this_property": ["r²SCAN single point with electric field gradients, 2 runs (36 atoms, spin-polarised): 1.7 min (108 k-points) and 4.1 min (224 k-points) on 16 vCPUs (Intel Xeon).", "r²SCAN single point (36 atoms, 250 k-points, spin-polarised): 5.0 min on 16 vCPUs (Intel Xeon).", "Together these used 2.9 vCPU-hours."]}}